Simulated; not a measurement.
{"formula": "BaSc2Te4", "space_group": "Pnma", "property": "self-trapping of a carrier as a small polaron", "of": {"carrier": "hole"}, "method": {"name": "r²SCAN+rVV10 supercell at one k-point, searched from several distortions in PBEsol, with the carrier's self-interaction avoided by taking its energy from an orbital of the distorted, neutral cell and its forces from a run with a twentieth of it", "program": "VASP 6.6.1, with our DFT code for the permittivities", "known_error": "In 34 cases in oxides and halides, of which only three were free holes, it agreed with measurement on whether a carrier traps itself."}, "notes": ["A starting distortion around a single atom was calculated for Te, and for no other element. A lower state may have been missed, since the starting structures covered three of the four sites of Te.", "Only a few of the crystal's bonds and sites were distorted, so a trap elsewhere isn't ruled out.", "The values leave out spin–orbit coupling.", "The remaining notes are on the crystal's structure and ground state.", "Without spin–orbit coupling, a narrow gap in r²SCAN+rVV10 of a compound of Sb, Te, Hg or Tl can be too wide as well as too narrow.", "With spin–orbit coupling a gap in r²SCAN+rVV10 is usually too narrow, so it needn't be nearer the real one than the gap without."], "caution": "The crystal's structure or ground state is in some doubt; see the notes after the results.", "values": {"trapping_energy_eV": 0.0}, "structure": {"cell": {"a": 13.349, "b": 4.284, "c": 15.595}, "sites": [["Ba", "4c", 0.2374, 0.25, 0.1718], ["Sc", "4c", 0.0561, 0.25, 0.3904], ["Sc", "4c", 0.0804, 0.25, 0.9035], ["Te", "4c", 0.0882, 0.25, 0.5738], ["Te", "4c", 0.297, 0.25, 0.8502], ["Te", "4c", 0.3781, 0.25, 0.5264], ["Te", "4c", 0.4716, 0.25, 0.2845]], "relaxed_in": "r²SCAN+rVV10", "starting_structure": "a calculated one from the Materials Project"}, "ground_state": {"method": "r²SCAN+rVV10", "program": "our DFT code", "energy_above_hull_meV_per_atom": 0, "magnetic_order": "none"}, "notes_on_the_results": {"notes": ["The supercell has 84 atoms, and its images lie 12.9 Å apart. In that cell, at one mean-value k-point, away from Γ, VASP relaxed six starting distortions with PBEsol, in which none bound the hole, and then the likeliest of them with r²SCAN+rVV10. In r²SCAN+rVV10, at that k-point, the undistorted cell's highest filled orbital is 86% on Te and 12% on Sc, counting only what lies within spheres about the atoms.", "No self-trapped hole was found. From the likeliest starting structure it spread too far to count as localised in both functionals, even when the forces that it exerts on the atoms were artificially increased. So the trapping energy is given as 0. A large polaron, wider than the cell, isn't ruled out.", "The remaining notes are on the crystal's structure and ground state.", "The ground state's band edges weren't searched for again with spin–orbit coupling, so its gap with that may be too wide."]}, "run_times": {"this_property": ["Our DFT code, r²SCAN single point, 2 runs (28 atoms): 23 s (12 k-points) and 91 s (60 k-points) on 4 vCPUs (Intel Xeon).", "Our DFT code, r²SCAN single point with band energies (28 atoms, 24 k-points, bands at 63 k-points): 4 s on one H100 GPU.", "Our DFT code, r²SCAN single point with band energies (28 atoms, 24 k-points, bands at 4 k-points): 67 s on 4 vCPUs (Intel Xeon Platinum 8375C).", "Our DFT code, r²SCAN DFPT Γ-point phonons, permittivity and Born charges with their ground state (28 atoms, 60 k-points, further k-points of its own for the field's response): 9.6 min on 16 vCPUs (AMD EPYC).", "pydefect, finite-size charge corrections: 4 s on 4 vCPUs (Intel Xeon)."]}}